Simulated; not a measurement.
{"formula": "MnCrTiO6", "space_group": "P4_2nm", "property": "effective masses", "method": {"name": "r²SCAN+U without spin–orbit coupling or phonons, as the bare bands' conductivity masses, averaged over each edge's carriers at 300 K", "program": "The DFT code and BoltzTraP2 26.3.1"}, "notes": ["A carrier's mass is the harmonic mean over directions.", "The distance to the next band is the least at one k-point, among the states within 0.1 eV of the edge.", "A density-of-states mass is that of one band with both spins which would hold as many carriers.", "The moments are held in their order, which a real crystal may have lost at 300 K. Another order, even of nearly the same energy, can halve or double a heavy mass.", "These masses can depend strongly on the U, and with the same U two codes differed by a quarter in one of our tests. Real carriers in such a crystal may hop as small polarons, which are left out.", "The remaining notes are on the crystal's structure and ground state.", "In our tests on oxides, the gap in r²SCAN with a U missed measured ones by 0.5 eV on average, and was about as often too wide as too narrow.", "r²SCAN+U can choose the wrong magnetic order, or give one to a crystal that really has none."], "caution": "Some of these results are doubtful; see the notes after them.", "structure": {"cell": {"a": 4.472, "c": 8.767}, "sites": [["Mn", "2a", 0, 0, 0], ["Cr", "2a", 0, 0, 0.3334], ["Ti", "2a", 0, 0, 0.6631], ["O", "4c", 0.1913, 0.1913, 0.1658], ["O", "4c", 0.1997, 0.1997, 0.8358], ["O", "4c", 0.2002, 0.2002, 0.4991]], "relaxed_in": "r²SCAN+U (U = 1.7 eV on Mn, 1 eV on Cr and 1.4 eV on Ti)", "starting_structure": "a calculated one from the Alexandria database"}, "values": {"electron_mass_mₑ": 3.2, "electron_masses_by_direction_mₑ": {"in the ab plane": 2.6, "along c": 5.9}, "electron_density_of_states_mass_mₑ": 1.5, "effective_density_of_conduction_states_at_300_K_per_cm3": 4.7e+19, "conduction_bottom_at": "Γ", "distance_to_the_next_conduction_band_of_its_spin_eV": 0.05, "distance_to_the_conduction_bottom_of_the_other_spin_eV": 1.56, "hole_mass_mₑ": 2.4, "hole_masses_by_direction_mₑ": {"in the ab plane": 1.6, "along c": 17}, "hole_density_of_states_mass_mₑ": 3.5, "effective_density_of_valence_states_at_300_K_per_cm3": 1.7e+20, "valence_top_at": "Γ", "distance_to_the_next_valence_band_of_its_spin_eV": 0.0, "distance_to_the_valence_top_of_the_other_spin_eV": 0.29}, "ground_state": {"method": "r²SCAN+U", "program": "dft", "energy_above_hull_meV_per_atom": 37, "magnetic_order": "ferromagnetic", "kind_of_order_is_decided_in_this_method": false}, "notes_on_the_results": {"notes": ["Two bands of one spin meet at the valence top.", "HSE06 puts a band edge in another valley, so the masses may differ from these.", "HSE06 puts the valence top in the other spin, so the holes' masses may differ from these.", "The gap of these bands, 0.30 eV, is well under HSE06's, 1.78, but HSE06 can overstate the gaps of such compounds, so either may be the nearer.", "The real crystal may be a metal, without these band edges.", "The remaining notes are on the crystal's structure and ground state.", "The magnetic order is undecided, since the lowest states are too close to rank with confidence.", "The gap depends on the order: in r²SCAN+U and on the same k-points, another state, with opposed spins and no net moment, has a gap that is 0.46 eV wider."], "on_the_method": {"known_error": "We have no test on magnets or on bands as narrow as its electrons', whose masses depend strongly on the functional and the U, and whose real carriers often hop as small polarons."}}, "run_times": {"this_property": ["r²SCAN+U single point with band energies, 6 runs (18 atoms, 288 k-points, spin-polarised): from 16 s (bands at 1 k-point) to 61 s (bands at 320 k-points) on 16 vCPUs (AMD EPYC), summing to 4.0 min.", "BoltzTraP2, band interpolation and Boltzmann transport (18 atoms, 7 bands, 314 irreducible k-points): 6 s on 4 vCPUs (AMD EPYC).", "Together these used 64 vCPU-minutes."]}}